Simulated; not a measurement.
{"formula": "WCo5Ga4", "space_group": "P4/mmm", "property": "relaxed structure and formation energy", "method": {"name": "r²SCAN", "program": "dft", "known_error": "On magnetic metals in our tests, it missed measured formation enthalpies by 0.08 eV per atom and volumes by 2% on average. Its competing phases and elements may have used any of our builds. Put on one zero, their energies agreed within 0.13 meV per atom in nine of ten, but about one magnetic run in fifty ended in another state."}, "notes": ["A learned potential took the relaxation's first steps, and DFT finished it. No distortion of lower symmetry was looked for, except any that an order of spins or orbitals brings, so the crystal may be unstable against one.", "The values with spin–orbit coupling rest on a further run, with no atom moved and the spins started along c. All the others leave it out.", "The hull is built from a list of measured and predicted phases of these elements, in the same method. Most of those were relaxed by a learned potential and then loosely by DFT, which in a few left the potential's cell as it was.", "In our tests the cohesive energies of 22 transition metals missed by 0.4 eV per atom on average, and a compound carries its elements' errors in proportion.", "The states at the Fermi level are averaged over about 0.1 eV.", "A label such as Co1 counts that element's sites, in the structure's order.", "The formation energy is relative to bcc W, ferromagnetic fcc Co (lower in r²SCAN than its usual form) and α-Ga.", "Our list of phases has no other structure of this formula, so none was compared.", "r²SCAN puts the magnetic metals Cr, Fe and Co too low in energy beside many of their compounds, so one that has been made can seem unstable, most of all where that element is among its competing phases. In our tests, the formation energies of CoSb, Co₂P, Zr₂Co, HfCo₂, FeGe, FeSi and Cr₃Si lay about 0.1 to 0.2 eV per atom above measured ones, but those of Pt's alloys with Cr or Fe (CrPt₃, FePt, FePt₃ and Fe₃Pt) lay about as far below.", "r²SCAN can give a metal moments that are too large, or that the real one lacks, and can choose the wrong order."], "values": {"formation_energy_eV_per_atom": -0.127, "energy_above_hull_meV_per_atom": 24, "cohesive_energy_eV_per_atom": 4.42, "band_gap_eV": 0.0, "states_at_fermi_level_per_eV_per_atom": 0.27, "unenhanced_sommerfeld_coefficient_mJ_per_K2_per_mol_of_atoms": 0.63, "density_g_per_cm3": 10.46, "volume_Å3_per_atom": 12.03, "magnetic_order": "ferrimagnetic", "kind_of_order_is_decided_in_this_method": true, "net_moment_μB_per_formula_unit": 0.06, "formation_energy_with_spin_orbit_eV_per_atom": -0.125, "band_gap_with_spin_orbit_eV": 0.0, "states_at_fermi_level_with_spin_orbit_per_eV_per_atom": 0.27, "dimensions_of_bonding": 3, "is_polar": false, "nearest_neighbours_Å": {"Co–Ga": 2.47, "W–Co": 2.62}, "neighbours": {"W": "8 Co at 2.62 Å and 4 W at 2.81 Å", "Co1": "8 Ga at 2.47 Å and 4 Co at 2.81 Å", "Co2": "4 Ga at 2.50 Å, 4 W at 2.62 Å and 4 Co at 2.81 Å", "Co3": "8 Ga at 2.47 Å and 4 Co at 2.81 Å", "Ga1": "8 Co (4 at 2.47 and 4 at 2.50 Å) and 4 Ga at 2.81 Å", "Ga2": "8 Co at 2.47 Å and 4 Ga at 2.81 Å"}, "shortest_distances_of_other_pairs_Å": {"W–Ga": 3.22}, "lowest_mixture_of_other_formulas": [{"formula": "CoGa", "space_group": "Pm-3m", "share_of_atoms": 0.8, "formation_energy_eV_per_atom": -0.189, "structure_is_from": "the Materials Project"}, {"formula": "Co", "share_of_atoms": 0.1}, {"formula": "W", "share_of_atoms": 0.1}], "energy_above_that_mixture_meV_per_atom": 24}, "structure": {"cell": {"a": 2.806, "c": 15.276}, "sites": [["W", "1a", 0, 0, 0], ["Co", "1d", 0.5, 0.5, 0.5], ["Co", "2h", 0.5, 0.5, 0.1116], ["Co", "2h", 0.5, 0.5, 0.3077], ["Ga", "2g", 0, 0, 0.2109], ["Ga", "2g", 0, 0, 0.4037]], "relaxed_in": "r²SCAN", "before_relaxation": {"source": "a calculated one from the Alexandria database", "space_group": "P4/mmm", "cell": {"a": 2.791, "c": 15.612}, "sites": [["W", "1a", 0, 0, 0], ["Co", "1d", 0.5, 0.5, 0.5], ["Co", "2h", 0.5, 0.5, 0.1119], ["Co", "2h", 0.5, 0.5, 0.3057], ["Ga", "2g", 0, 0, 0.2088], ["Ga", "2g", 0, 0, 0.4027]]}}, "notes_on_the_results": {"notes": ["Its electrons could fill whole bands, but these overlap the next by at least 1.53 eV."]}, "run_times": {"relaxation_and_ground_state": ["The learned potential PET-OMat, first guess at the structure, which DFT may not use (10 atoms): 9 s on 4 vCPUs (AMD EPYC).", "r²SCAN single point, 8 runs (10 atoms): from 11 s (392 k-points, light settings) to 58 s (392 k-points, spin-polarised, light settings) on 4 vCPUs (AMD EPYC), summing to 3.8 min.", "r²SCAN single point, 15 runs (spin-polarised): from 12 s (20 atoms, 196 k-points, light settings) to 45 s (20 atoms, 392 k-points) on 16 vCPUs (AMD EPYC), summing to 5.8 min.", "r²SCAN relaxation, 6 runs (spin-polarised): from 17 s (10 atoms, 507 k-points, 6 steps) to 61 s (20 atoms, 168 k-points, 9 steps) on 16 vCPUs (AMD EPYC), summing to 3.6 min.", "r²SCAN single point with band energies (20 atoms, 392 k-points, bands at 119 k-points, spin-polarised): 52 s on 16 vCPUs (AMD EPYC).", "r²SCAN single point with density of states (20 atoms, 81 k-points, 648-point k-mesh for the density of states, spin-polarised): 26 s on 16 vCPUs (AMD EPYC).", "r²SCAN+SOC single point with density of states (20 atoms, 81 k-points, 648-point k-mesh for the density of states): 80 s on 16 vCPUs (AMD EPYC).", "Together these used 3.5 vCPU-hours."]}}